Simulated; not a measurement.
{"material": "amorphous Zr₅₅Ta₃₁Nb₇Ti₇ oxide", "family": "optical oxide films and glasses", "design": {"base": "Zr", "second": "Ti", "second_percent": 7, "third": "Nb", "third_percent": 7, "fourth": "Ta", "fourth_percent": 31}, "nominal_atomic_percent": {"Nb": 2.19, "O": 68.65, "Ta": 9.72, "Ti": 2.19, "Zr": 17.24}, "method": "One cell of this glass, which learned potentials quenched from the melt and DFT then relaxed. One cell's values scatter about the glass's. Springs kept the hot anions from pairing. So fast a quench leaves more disorder than a real glass has, and the composition may really crystallise or unmix. VASP then calculated the cells in r²SCAN+rVV10 at one k-point, without spin. A learned potential proposes how the ions follow a strain or a field, and directions in which it slides are pinned. That can leave one cell's modulus a fifth too high. The moduli are Voigt's averages, an upper bound. Neighbours are counted within 1.32 times the cation's usual distance to its three nearest anions, and their means are over the cations. The mean bond length averages each kind of bond's median. The formation energy is from the elements' crystals and molecules, with no correction. The electrons' responses are plain r²SCAN's. The spectrum is of independent electrons on a finer mesh, with the empty bands raised by HSE06's shift. Tauc's line is fitted where α is 30,000 to 200,000 per cm, and no gap is given where it ends well below the cells' lowest transitions. The index is at 633 nm, from ε∞ in a finite field, with that spectrum's dispersion.", "check_against_measurements": {"summary": "Against measurements on dense films and bulk glasses of oxides and oxynitrides, this method's mean error, and its root-mean-square error in a change, were: density 1% low and 5% (45 cases); Young's modulus 18% low and 21% (29 cases); index 1% high and 3% (34 cases); dielectric constant κ 3% low and 37% (76 cases); Tauc gap 13% low and 23% (31 cases, and 1 with no value). Over amorphous materials of all sorts, they were 1% high and 2% for 50 bond lengths, and 1% high and 13% for 53 coordination numbers. No formation energy or thermal conductivity was compared.", "properties": {"density": {"bar": "met", "least_change_taken_as_resolved": "12%"}, "Young's modulus": {"bar": "missed, with an error in a change of 21% (23% among films), against a bar of 11% and 64% for predicting no change", "least_change_taken_as_resolved": "26%"}, "refractive index": {"bar": "missed, with an error in a change of 4.1% among films, against a bar of 3.5% and 19% for predicting no change", "least_change_taken_as_resolved": "7%"}, "dielectric constant κ": {"bar": "missed, with an error in a change of 37% (45% among films), against a bar of 15% and 90% for predicting no change", "least_change_taken_as_resolved": "57%"}, "Tauc gap": {"bar": "missed, with an error in a change of 23%, against a bar of 9% and 39% for predicting no change", "least_change_taken_as_resolved": "26%"}, "mean bond length": {"bar": "missed, with an error in a change of 2.7% among films, against a bar of 2% and 22% for predicting no change", "least_change_taken_as_resolved": "4%"}, "mean coordination number": {"bar": "missed, with an error in a change of 13% (15% among films), against a bar of 10% and 69% for predicting no change", "least_change_taken_as_resolved": "17%"}}}, "known_limit": "In the comparison with measurements, five of nine films with much La or Zr had a calculated κ of 1.6 to 1.8 times the measured one, though two of LaLuO₃ had a third too little. So a rise in κ that comes from adding either may not be real.", "atoms_in_the_cell": {"Nb": 2, "O": 70, "Ta": 10, "Ti": 2, "Zr": 18}, "density_g_per_cm3": 6.301, "youngs_modulus_gpa": 90.595, "mean_coordination": 6.406, "mean_bond_length_angstrom": 2.078, "formation_energy_ev_per_atom": -3.385, "static_dielectric_constant": 22.736, "refractive_index": 2.198, "tauc_gap_ev": 4.634, "bulk_modulus_gpa": 114.215, "shear_modulus_gpa": 33.117, "electronic_dielectric_constant": 4.645, "hse06_gap_between_levels_at_gamma_ev": 4.326, "failures": [], "structure_from_the_learned_potential": {"cubic_cell_side_angstrom": 10.915, "positions_angstrom": {"Nb": [[6.14, 5.549, 7.52], [9.82, 5.696, 3.844]], "O": [[2.202, 0.421, 5.423], [10.289, 4.169, 7.39], [9.093, 7.737, 8.313], [3.659, 0.496, 10.844], [6.077, 4.436, 9.067], [3.969, 4.303, 10.782], [7.636, 4.04, 0.297], [2.966, 5.646, 5.67], [1.811, 4.305, 1.244], [5.033, 2.127, 1.724], [9.25, 2.505, 9.484], [0.148, 10.367, 3.515], [9.183, 4.265, 4.824], [8.06, 6.113, 3.159], [6.176, 0.265, 8.111], [5.703, 6.079, 1.101], [7.22, 0.748, 3.049], [1.088, 10.554, 0.462], [4.932, 9.389, 9.271], [3.971, 2.421, 4.608], [2.674, 7.768, 7.656], [8.73, 9.014, 3.973], [9.946, 10.136, 9.593], [6.85, 8.697, 6.171], [9.119, 6.839, 5.54], [2.517, 9.688, 2.312], [3.954, 8.121, 0.931], [9.196, 10.196, 1.099], [0.562, 6.333, 6.136], [7.88, 7.986, 1.184], [3.618, 5.146, 3.162], [8.798, 1.58, 5.562], [3.796, 5.687, 8.392], [1.828, 6.897, 1.946], [0.528, 2.202, 4.024], [7.385, 2.66, 7.764], [3.829, 7.737, 3.605], [0.134, 8.028, 0.331], [1.608, 10.521, 8.123], [1.694, 8.526, 4.798], [2.412, 6.682, 10.546], [10.179, 4.996, 1.93], [5.793, 10.098, 1.31], [9.242, 6.335, 10.698], [4.977, 4.049, 6.811], [10.849, 7.318, 3.6], [6.207, 8.631, 3.364], [10.872, 9.532, 6.291], [3.798, 1.816, 7.5], [6.193, 3.47, 3.858], [5.961, 1.032, 5.465], [7.975, 5.475, 7.494], [2.507, 9.174, 9.952], [0.743, 4.781, 3.884], [8.448, 10.572, 7.36], [5.821, 7.24, 8.355], [0.114, 1.754, 7.173], [4.118, 9.999, 6.466], [2.408, 2.364, 9.7], [6.013, 5.983, 5.509], [0.465, 6.295, 8.591], [4.261, 0.03, 3.573], [2.102, 1.977, 2.11], [7.391, 9.465, 9.937], [5.384, 2.185, 9.855], [1.97, 3.993, 7.858], [7.534, 1.183, 10.735], [0.352, 1.258, 9.6], [10.348, 2.262, 1.435], [0.195, 4.222, 10.148]], "Ta": [[0.394, 3.063, 8.766], [0.603, 3.37, 2.394], [2.012, 5.885, 7.383], [1.893, 8.66, 0.75], [7.375, 1.132, 6.772], [9.792, 6.266, 7.364], [4.028, 0.914, 5.965], [4.482, 9.162, 2.598], [7.332, 2.907, 9.804], [5.682, 1.724, 3.406]], "Ti": [[10.553, 8.994, 4.499], [2.028, 0.209, 9.917]], "Zr": [[10.462, 10.804, 7.82], [3.711, 5.861, 1.245], [4.066, 3.544, 8.705], [3.406, 2.528, 0.62], [9.698, 0.914, 0.029], [7.666, 5.924, 1.153], [3.879, 7.677, 9.34], [2.039, 6.652, 4.022], [1.872, 0.436, 3.432], [2.198, 9.408, 6.515], [0.357, 5.921, 0.269], [7.253, 7.531, 4.751], [10.298, 2.812, 5.605], [9.082, 8.459, 10.487], [5.681, 0.093, 10.34], [7.691, 9.791, 2.325], [4.661, 4.461, 4.784], [6.733, 9.187, 8.086]]}}, "structure_relaxed_by_dft": {"cubic_cell_side_angstrom": 10.855, "positions_angstrom": {"Nb": [[6.12, 5.539, 7.532], [9.65, 5.604, 3.821]], "O": [[2.191, 0.454, 5.363], [10.433, 4.248, 7.27], [8.948, 7.789, 8.25], [3.622, 0.48, 10.772], [6.008, 4.437, 9.081], [3.898, 4.279, 10.737], [7.802, 3.96, 0.042], [2.872, 5.618, 5.67], [1.655, 4.337, 1.145], [5.058, 2.047, 1.708], [8.902, 1.849, 8.925], [0.109, 10.293, 3.414], [9.042, 4.119, 4.778], [7.92, 6.029, 3.134], [6.296, 0.374, 8.207], [5.703, 5.946, 1.056], [7.265, 0.718, 3.085], [1.05, 10.464, 0.466], [4.952, 9.404, 9.137], [3.992, 2.41, 4.579], [2.701, 7.824, 7.67], [8.66, 8.925, 4.008], [9.885, 10.09, 9.453], [6.563, 8.539, 6.181], [9.015, 6.689, 5.542], [2.538, 9.639, 2.273], [3.982, 8.046, 0.895], [9.186, 10.082, 1.085], [0.575, 6.609, 6.25], [7.876, 7.867, 1.204], [3.54, 5.04, 3.143], [9.083, 1.518, 5.971], [3.902, 5.793, 8.314], [1.852, 6.897, 1.964], [0.505, 2.136, 3.915], [7.097, 2.858, 7.568], [3.814, 7.636, 3.59], [0.124, 7.93, 0.337], [1.478, 10.506, 8.094], [1.675, 8.542, 4.732], [2.399, 6.639, 10.467], [10.01, 4.941, 1.904], [5.767, 10.022, 1.353], [9.171, 6.299, 10.52], [4.881, 4.083, 6.791], [10.737, 7.211, 3.646], [6.178, 8.558, 3.352], [10.771, 9.661, 6.204], [3.802, 1.817, 7.467], [6.189, 3.449, 3.838], [6.007, 1.023, 5.48], [7.984, 5.418, 7.566], [2.519, 9.131, 9.895], [0.629, 4.682, 3.934], [8.339, 10.361, 7.219], [5.963, 7.187, 8.492], [0.505, 1.892, 7.088], [4.043, 9.956, 6.469], [2.395, 2.357, 9.627], [6.009, 5.897, 5.521], [0.447, 6.287, 8.677], [4.293, 0.026, 3.599], [2.08, 1.994, 2.049], [7.339, 9.45, 9.992], [5.316, 2.182, 9.835], [2.12, 4.135, 7.971], [7.432, 1.213, 10.821], [0.32, 1.325, 9.569], [10.234, 2.217, 1.349], [10.737, 4.054, 10.01]], "Ta": [[0.643, 3.054, 8.673], [0.504, 3.344, 2.301], [2.046, 6.013, 7.391], [1.869, 8.582, 0.734], [7.368, 1.19, 6.82], [9.72, 6.287, 7.387], [4.025, 0.904, 5.929], [4.463, 9.097, 2.601], [7.222, 2.796, 9.607], [5.71, 1.685, 3.406]], "Ti": [[10.503, 8.963, 4.481], [1.962, 0.194, 9.86]], "Zr": [[10.252, 0.162, 7.713], [3.693, 5.824, 1.261], [4.084, 3.562, 8.659], [3.44, 2.472, 0.616], [9.536, 0.846, 10.813], [7.677, 5.803, 1.077], [3.983, 7.679, 9.36], [1.969, 6.632, 4.006], [1.823, 0.439, 3.377], [2.095, 9.419, 6.504], [0.344, 5.817, 0.053], [7.179, 7.478, 4.755], [10.431, 2.926, 5.569], [9.053, 8.42, 10.429], [5.67, 0.075, 10.336], [7.681, 9.687, 2.322], [4.64, 4.43, 4.767], [6.836, 9.13, 8.065]]}}, "run_times": ["melt and quench on the learned potential PET-MAD-S 1.6, 6 runs (99 to 102 atoms): 3,774 to 10,628 s each on 4 vCPUs (AMD EPYC, Intel Xeon).", "r²SCAN+rVV10 relaxation in VASP, 6 runs (99 to 102 atoms): 328 to 1,064 s each on 16 vCPUs (AMD EPYC, Intel Xeon).", "r²SCAN response to a field in VASP, 4 runs (99 to 102 atoms): 1,152 to 1,745 s each on 16 vCPUs (AMD EPYC, Intel Xeon).", "r²SCAN response to a field in VASP (again, by damped steps, as the Born charges had missed their sum rule) (99 atoms): 4,601 s on 16 vCPUs (AMD EPYC).", "r²SCAN+rVV10 force constants in VASP, 4 runs (99 to 102 atoms): 563 to 818 s each on 16 vCPUs (AMD EPYC, Intel Xeon).", "r²SCAN+rVV10 elastic constants in VASP, 6 runs (99 to 102 atoms): 848 to 1,385 s each on 16 vCPUs (AMD EPYC, Intel Xeon).", "HSE06 levels in VASP, 4 runs (99 to 102 atoms): 171 to 322 s each on 16 vCPUs (Intel Xeon).", "r²SCAN optical spectrum in VASP, 4 runs (99 to 102 atoms): 732 to 1,123 s each on 16 vCPUs (AMD EPYC, Intel Xeon)."]}